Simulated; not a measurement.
{"formula": "Ca6RuN5", "space_group": "Cmcm", "property": "dielectric response", "method": {"name": "r²SCAN finite displacements for the vibrations and the Born charges, by forces and Berry phases, and HSE06 perturbation theory for the electronic permittivity, at 0 K, in its magnetic order", "program": "dft", "known_error": "In our tests of this method on magnetic insulators in which HSE06 gave a value, most of them with a U, the electronic permittivity was typically 5% from the measured one (12 crystals, whose mean errors reached 10%), and the static one typically 7% (15, many measured at room temperature, whose mean errors reached 21%), but no tested crystal had a moment on a 4d or 5d metal."}, "notes": ["Perturbation theory here doesn't take r²SCAN with spin, so the electronic permittivity is HSE06's, on the same structure.", "The indices and the reflectance, at normal incidence, hold well below the gap and above the vibrations, and the polarisability is by Clausius and Mossotti's relation. A single permittivity is a mean over directions, and the single index and the reflectance follow from the mean electronic permittivity. The principal indices are listed lowest first, and the birefringence is their spread.", "Tensors have x along a and y in the plane of a and b, and a Born tensor is that of the atom at its site's listed position, with a row for each direction of the field. An element's sites are numbered in the structure's order.", "The listed frequencies are harmonic, at Γ and transverse, with each degenerate set given once. Stability away from Γ wasn't calculated.", "The remaining notes are on the crystal's structure and ground state.", "r²SCAN can choose the wrong magnetic order, or give one to a crystal that really has none."], "caution": "Some of these results are doubtful; see the notes after them.", "structure": {"cell": {"a": 10.769, "b": 6.297, "c": 12.378}, "sites": [["Ca", "8f", 0, 0.0954, 0.118], ["Ca", "16h", 0.196, 0.3004, 0.6174], ["Ru", "4c", 0, 0.4815, 0.25], ["N", "4c", 0, 0.792, 0.25], ["N", "8e", 0.1674, 0, 0], ["N", "8g", 0.1533, 0.3484, 0.25]], "relaxed_in": "r²SCAN", "starting_structure": "a guess, made by putting other elements into another crystal's structure, and relaxing or resizing it with learned potentials"}, "values": {"static_permittivity": 15.0, "electronic_permittivity": 5.44, "ionic_permittivity": 9.56, "refractive_index": 2.33, "principal_refractive_indices": [2.257, 2.336, 2.403], "birefringence": 0.146, "reflectance_below_the_gap": 0.16, "electronic_polarisability_Å3_per_formula_unit": 29.9, "static_permittivity_tensor": [[17.9, 0, 0], [0, 14.0, 0], [0, 0, 13.1]], "electronic_permittivity_tensor": [[5.78, 0, 0], [0, 5.46, 0], [0, 0, 5.09]], "born_charges_e": [{"site": "Ca1", "mean": 2.06, "tensor": [[1.8, 0, 0], [0, 2.26, 0.28], [0, 0.45, 2.13]]}, {"site": "Ca2", "mean": 2.15, "tensor": [[2.18, -0.21, -0.01], [-0.13, 2.08, 0.03], [-0.33, 0.19, 2.18]]}, {"site": "Ru", "mean": 1.28, "tensor": [[5.43, 0, 0], [0, 0.93, 0], [0, 0, -2.53]]}, {"site": "N1", "mean": -2.62, "tensor": [[-2.49, 0, 0], [0, -3.79, 0], [0, 0, -1.56]]}, {"site": "N2", "mean": -3.04, "tensor": [[-3.0, 0, 0], [0, -2.86, -0.12], [0, 0.01, -3.27]]}, {"site": "N3", "mean": -2.64, "tensor": [[-4.63, 1.29, 0], [1.32, -2.14, 0], [0, 0, -1.16]]}], "infrared_active_frequencies_cm-1": [60, 87, 112, 152, 158, 173, 187, 190, 202, 203, 204, 206, 237, 242, 251, 261, 270, 296, 333, 362, 367, 372, 467, 543, 593, 601, 777], "permittivity_that_each_adds": [0.04, 0.11, 0.0, 1.14, 0.02, 0.13, 0.21, 0.34, 0.1, 0.65, 0.99, 0.03, 1.42, 0.71, 0.22, 0.19, 0.2, 0.17, 0.0, 0.0, 0.64, 0.74, 0.48, 0.0, 0.32, 0.68, 0.03], "other_optical_frequencies_cm-1": [36, 58, 86, 98, 116, 132, 136, 155, 157, 169, 173, 181, 181, 192, 198, 210, 216, 218, 219, 223, 237, 251, 256, 258, 259, 265, 293, 296, 304, 310, 332, 342, 360, 362, 362, 421, 430, 432, 437, 594, 606, 779], "highest_polar_longitudinal_frequency_cm-1": 789}, "ground_state": {"method": "r²SCAN", "program": "dft", "energy_above_hull_meV_per_atom": 43, "magnetic_order": "antiferromagnetic", "kind_of_order_is_decided_in_this_method": false}, "notes_on_the_results": {"notes": ["Of the 9.56 that the ions add to the mean permittivity, 1.42 comes from the vibration at 237 cm⁻¹ (kinetic energy 61% Ca and 39% N), 1.14 from that at 152 cm⁻¹ (48% Ca, 36% Ru and 16% N) and 0.99 from that at 204 cm⁻¹ (54% Ca and 37% Ru). The lowest vibration that adds 0.1 or more is at 87 cm⁻¹ (56% Ru and 36% Ca), and adds 0.11. The polar vibrations' mean frequency, weighted by what each adds and taken over inverse squares, is 224 cm⁻¹. That leaves out those under 87 cm⁻¹, which together add only 0.04.", "The lowest optical vibration's kinetic energy is 83% Ca and 17% N, and the highest one's 98% N.", "Where the gap without exact exchange is narrow or closed, as it is here, HSE06's electronic permittivity can be far off.", "The structure's symmetry forbids piezoelectricity.", "For comparison, the crystal was relaxed again and calculated wholly in PBEsol, with a U of 3.5 eV on Ru. Its volume there is 2.1% smaller. Its gap on the k-mesh is then 1.07 eV. That gives a mean electronic permittivity of 6.45 and a static one of 16.7, with the lowest vibration at 29 cm⁻¹. That relaxation, and any run in PBEsol with phonons or Berry phases, count in this record's times, but not in its values.", "The remaining notes are on the crystal's structure and ground state.", "The crystal's relaxation began in space group P6_3/mcm with 24 atoms in the primitive cell, and didn't keep that symmetry.", "The magnetic order is undecided, since the lowest states are too close to rank with confidence.", "The gap depends on the order: in r²SCAN and on the same k-points, another state, with a net moment of 1.0 μB per formula unit, has a gap that is 0.10 eV narrower.", "Without a U, the gap in r²SCAN of a compound with moments on an open d shell can be several times too narrow.", "The ground state leaves out spin–orbit coupling, which is strong on Ru, and can change or remove the moments, and with them the order and any gap."]}, "run_times": {"this_property": ["r²SCAN finite-difference Γ-point phonons with their ground state (24 atoms, 108 k-points, spin-polarised): 17 min on 16 vCPUs (AMD EPYC).", "r²SCAN single point with Berry-phase polarisation, 25 runs (24 atoms, 108 k-points, spin-polarised): 28 s to 2.2 min each on 16 vCPUs, summing to 26 min.", "HSE06 single point (24 atoms, 24 k-points, spin-polarised): 73 s on 16 vCPUs (AMD EPYC).", "HSE06 DFPT permittivity and Born charges with their ground state (24 atoms, 24 k-points, further k-points of its own for the field's response, spin-polarised): 22 min on 32 vCPUs (Intel Xeon).", "PBEsol+U single point, 4 runs (24 atoms, spin-polarised): from 26 s (18 k-points, light settings) to 52 s (24 k-points) on 4 vCPUs (Intel Xeon), summing to 2.4 min.", "PBEsol+U single point (24 atoms, 108 k-points, spin-polarised): 17 s on 16 vCPUs (AMD EPYC).", "PBEsol+U search for the lowest filling of the orbitals, 2 runs (24 atoms, 12 k-points, spin-polarised, light settings): 36 to 80 s each on 4 vCPUs (Intel Xeon).", "PBEsol+U relaxation (24 atoms, 24 k-points, spin-polarised, 8 steps): 28 s on 16 vCPUs (Intel Xeon).", "PBEsol+U single point with band energies, 3 runs (24 atoms, 108 k-points, spin-polarised): from 26 s (bands at 20 k-points) to 69 s (bands at 40 k-points) on 16 vCPUs, summing to 2.5 min.", "PBEsol+U DFPT Γ-point phonons, permittivity and Born charges with their ground state (24 atoms, 75 k-points, further k-points of its own for the field's response, spin-polarised): 9.6 min on 16 vCPUs (AMD EPYC).", "Together these used 27 vCPU-hours."]}}